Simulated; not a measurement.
{"title": "The residual resistivity of NbSi2 (C40) with O between the sites, 3.2 for each 100 of all its sites", "composition, at.%": {"Nb": 32.3, "Si": 64.6, "O": 3.1}, "the perfect crystal": "NbSi2 (C40), P6_222 (180)", "series": ["The residual resistivity of NbSi2 (C40) with O between the sites", "The residual resistivity of NbSi2 (C40) with defects, about 3 for each 100 of all the crystal's sites", "The residual resistivity of conductors with O between the sites, about 3 for each 100 of all the crystal's sites"], "method": "The Kubo–Greenwood formula, summed by our own script on the levels and velocities of plane-wave PAW DFT in VASP 6.6.1, in r²SCAN, PBEsol and LDA, all on structures that PBEsol relaxed at 520 eV on 2×2×2 k-points. Each method has one self-consistent run on each cell, on 8 other inequivalent k-points, at 400 eV, with a Gaussian smearing of 0.1 eV and the PBE PAW datasets O, Si and Nb_pv. The runs have no spin, and no moments were tried. A periodic cell conducts perfectly by itself, so each one's conductivity, as a mean over directions, was summed with an added scattering rate η of 0.1 to 0.5 eV (a Lorentzian's half width), and fitted to 1/(ρ + aη) + cη. The result is the cells' mean ρ, and the extrapolation is our own. The atoms are at rest, so it leaves out phonons, as well as grain boundaries, surfaces, spin–orbit coupling and localisation beyond the cell.", "structures found by": "Three supercells of different shapes each had 63 Nb and 126 Si sites. In each, 6 O atoms were put at random, but at least 2.45 Å apart, on images of one place. That place is the lowest that the learned potential PET-MAD found for a lone one, by relaxing it from 8 holes and points between neighbours. Each cell was shaken and relaxed on PET-MAD, and PBEsol then relaxed its atoms and its cell. The disorder is frozen in, and wasn't annealed. We didn't calculate whether the crystal would hold so much, or would hold it in this form, so a real film may instead have other defects, clusters or a second phase.", "our tests": "We compared about 680 of our results with about 3 defects for each 100 sites, in PBEsol, with the dilute limit by another method and program, which they needn't match exactly. In hosts with ample carriers, about 530 defects with no spin gave a median of 0.99 times that limit, with four fifths between 0.78 and 1.22 times, and all between 0.3 and 2.5. Another 70 weak scatterers, whose limit is under 5 µΩ·cm, gave 0.8 to 2.3 times, and 34 that were run with spin 0.2 to 1.9. In semimetals and other hosts with few carriers, 46 gave 0.1 to 3.3 times. That leaves out the cases that we call unresolved and ten whose guests lay in another place, and no larger amount was compared. The functionals share these errors, so their spread is no bound on them.", "lab check": "This method narrowly passed its lab check on crystals. r²SCAN (or PBEsol, for three with moments) was off by a factor of 1.32 on average, where our limit for passing is 1.35, against the measured residual resistivities of 21 crystals with 2 to 26% of vacancies or solutes. It gave 0.6 to 1.3 times the measured value, but 3.5 times for one nitride whose perfect crystal is unstable. It put in the right order all ten pairs that differ only in amount, and whose measured values differ by over 20%. None had interstitials or exchanged atoms, and none was of NiAl, TiN, Ru, Mo, Rh or Ir.", "results": {"r²SCAN": {"the residual resistivity, in µΩ·cm": 114, "the same from each cell alone, µΩ·cm": [123, 100, 119], "the same from η of 0.2 to 0.6 eV, µΩ·cm": 126, "the same for the perfect crystal, which should give zero, µΩ·cm": 6.4, "states at the Fermi level, per eV and atom": 0.35, "the perfect crystal's states there": 0.37}, "PBEsol": {"the residual resistivity, in µΩ·cm": 113, "the same from each cell alone, µΩ·cm": [121, 99.7, 118], "the same from η of 0.2 to 0.6 eV, µΩ·cm": 125, "the same for the perfect crystal, which should give zero, µΩ·cm": 7.4, "states at the Fermi level, per eV and atom": 0.38, "the perfect crystal's states there": 0.4}, "LDA": {"the residual resistivity, in µΩ·cm": 114, "the same from each cell alone, µΩ·cm": [122, 100, 119], "the same from η of 0.2 to 0.6 eV, µΩ·cm": 126, "the same for the perfect crystal, which should give zero, µΩ·cm": 7.4, "states at the Fermi level, per eV and atom": 0.38, "the perfect crystal's states there": 0.4}}, "the methods' range, as % of their mean": 1, "the resistivity over the number of defects for each 100 of all the sites, µΩ·cm": {"r²SCAN": 36, "PBEsol": 36, "LDA": 36}, "each element's rough share of the states at the Fermi level within the atoms' spheres, in r²SCAN, %": {"Nb": 85, "Si": 14, "O": 1}, "the relaxed cells, in PBEsol": {"density, g/cm³": 5.67, "the perfect crystal's density, g/cm³": 5.71, "swelling over the perfect crystal with as many sites, % by volume (unsure by 0.5 points or more)": 1.8, "a guest's mean number of host atoms within 1.25 times its distance from the second nearest": {"Si": 2.0, "Nb": 0.1}, "the largest principal strain of any cell against the perfect crystal, at equal volumes, % (unsure by up to 2 points)": 0.4, "rms move of the atoms from their sites, Å": 0.12, "shortest and typical distance from an atom of the first element to the nearest of the second, Å": {"O–O": [2.39, 4.39], "O–Nb": [2.04, 2.31], "O–Si": [1.65, 1.69], "Nb–Nb": [3.08, 3.24], "Nb–Si": [2.34, 2.61], "Si–Si": [2.33, 2.56]}}, "the first cell": {"vectors, Å": [[-11.961, 4.144, 0.011], [2.406, 4.15, -13.287], [-7.196, -12.508, -6.658]], "atoms, Å": [["O", -13.67, 1.13, -4.43], ["O", 1.76, 3.05, -11.07], ["O", -10.71, -0.34, -7.12], ["O", -16.12, -3.11, -4.43], ["O", -6.51, -3.07, -17.7], ["O", -8.94, -1.07, -2.17], ["Si", -9.61, -1.35, -16.62], ["Si", -13.23, -0.69, -14.4], ["Si", -13.06, -4.9, -5.54], ["Si", -11.97, -2.88, -16.61], ["Si", -8.39, -3.6, -14.28], ["Si", -13.22, -7.7, -5.54], ["Si", -7.16, -5.52, -9.97], ["Si", -10.8, -4.93, -7.75], ["Si", -8.34, -4.89, -12.14], ["Si", -9.58, -7.03, -9.98], ["Si", -5.9, -7.7, -7.77], ["Si", -8.44, -7.69, -12.19], ["Si", -4.79, -1.29, -16.59], ["Si", -8.43, -0.68, -14.37], ["Si", -8.28, -4.84, -5.57], ["Si", -7.44, -2.73, -16.32], ["Si", -3.61, -3.58, -14.3], ["Si", -8.17, -7.83, -5.81], ["Si", -9.57, -1.34, -9.97], ["Si", -13.25, -0.81, -7.91], ["Si", -10.71, -0.7, -12.2], ["Si", -11.97, -2.89, -10.02], ["Si", -8.3, -3.54, -7.77], ["Si", -10.81, -3.53, -12.18], ["Si", -9.82, -1.59, -3.51], ["Si", -10.83, 3.48, -14.4], ["Si", -10.63, -0.58, -5.45], ["Si", -12.02, -2.88, -3.31], ["Si", -5.93, 0.61, -14.36], ["Si", -10.8, -3.53, -5.57], ["Si", -14.39, -1.38, -10.02], ["Si", -6.02, -4.86, -7.76], ["Si", -3.56, -4.86, -12.17], ["Si", -4.8, -7.02, -9.99], ["Si", -13.07, -3.58, -7.8], ["Si", -15.61, -3.51, -12.15], ["Si", -14.35, -1.39, -3.3], ["Si", -3.65, -0.67, -14.35], ["Si", -3.55, -4.84, -5.58], ["Si", -2.67, -2.69, -16.35], ["Si", -10.73, 0.63, -14.39], ["Si", -15.31, -3.68, -5.82], ["Si", -4.78, -1.35, -9.96], ["Si", -8.26, -0.74, -7.74], ["Si", -5.93, -0.7, -12.16], ["Si", -7.17, -2.86, -9.96], ["Si", -3.5, -3.52, -7.76], ["Si", -6.05, -3.53, -12.16], ["Si", -4.83, -1.3, -3.34], ["Si", -5.7, 3.63, -14.09], ["Si", -5.93, -0.68, -5.54], ["Si", -7.17, -2.85, -3.31], ["Si", -1.17, 0.58, -14.29], ["Si", -6.01, -3.53, -5.53], ["Si", -7.16, 2.81, -9.94], ["Si", -10.83, 3.59, -7.7], ["Si", -8.3, 3.49, -12.18], ["Si", -9.51, 1.29, -10.02], ["Si", -5.91, 0.65, -7.75], ["Si", -8.4, 0.64, -12.2], ["Si", -7.18, 2.83, -3.3], ["Si", -10.83, 3.51, -1.08], ["Si", -8.31, 3.49, -5.51], ["Si", -9.59, 1.41, -3.28], ["Si", -5.91, 0.69, -1.11], ["Si", -8.43, 0.64, -5.54], ["Si", -11.96, 2.81, -9.99], ["Si", -3.63, -0.68, -7.74], ["Si", -1.16, -0.71, -12.15], ["Si", -2.39, -2.87, -9.98], ["Si", -10.79, 1.1, -7.99], ["Si", -13.23, 0.61, -12.19], ["Si", -11.96, 2.89, -3.3], ["Si", -3.66, -0.65, -1.1], ["Si", -1.13, -0.62, -5.55], ["Si", -2.66, -2.65, -3.07], ["Si", -8.38, 4.87, -14.38], ["Si", -13.0, 0.47, -5.85], ["Si", -2.38, 2.81, -9.94], ["Si", -6.01, 3.48, -7.73], ["Si", -3.54, 3.47, -12.14], ["Si", -4.77, 1.3, -9.94], ["Si", -1.16, 0.69, -7.75], ["Si", -3.65, 0.65, -12.15], ["Si", -9.62, -9.68, -10.03], ["Si", -13.22, -9.03, -7.75], ["Si", -10.75, -9.02, -12.2], ["Si", -4.81, 1.33, -3.32], ["Si", -1.11, 0.72, -1.2], ["Si", -3.64, 0.66, -5.55], ["Si", -11.98, -5.54, -16.59], ["Si", -15.57, -4.8, -14.29], ["Si", -13.11, -4.86, -18.8], ["Si", -7.16, 5.44, -9.91], ["Si", -10.73, -7.7, -14.39], ["Si", -6.08, 4.89, -12.06], ["Si", -11.96, -5.54, -9.97], ["Si", -15.62, -4.95, -7.87], ["Si", -13.11, -4.87, -12.18], ["Si", -14.35, -7.03, -9.97], ["Si", -10.7, -7.71, -7.75], ["Si", -13.21, -7.7, -12.18], ["Si", -9.3, 6.8, -9.67], ["Si", -8.43, -9.01, -14.41], ["Si", 0.94, 3.62, -12.44], ["Si", -0.01, 1.29, -9.95], ["Si", -8.31, 4.8, -7.71], ["Si", -10.83, 4.76, -12.17], ["Si", -16.77, -5.53, -10.01], ["Si", -8.47, -9.08, -7.88], ["Si", -5.94, -8.99, -12.2], ["Si", -7.18, -11.15, -10.02], ["Si", -15.5, -7.69, -7.76], ["Si", -10.8, 4.85, -5.51], ["Si", -14.38, -1.43, -16.6], ["Si", -6.09, -4.84, -14.4], ["Si", -5.95, -9.08, -5.55], ["Si", -4.78, -6.96, -16.62], ["Si", -13.1, -3.54, -14.39], ["Si", -15.56, -3.5, -18.83], ["Si", -7.22, -5.61, -16.62], ["Si", -10.84, -4.87, -14.39], ["Si", -8.38, -4.92, -18.84], ["Si", -9.58, -7.05, -16.6], ["Si", -5.93, -7.69, -14.42], ["Si", -1.29, 4.83, -12.16], ["Nb", -15.56, -6.28, -5.55], ["Nb", -10.78, -2.11, -14.41], ["Nb", -9.58, -4.21, -16.6], ["Nb", -10.78, -6.28, -12.19], ["Nb", -8.35, -6.28, -7.78], ["Nb", -7.18, -8.35, -10.0], ["Nb", -10.74, -6.29, -5.52], ["Nb", -5.97, -2.1, -14.35], ["Nb", -4.82, -4.19, -16.6], ["Nb", -13.16, -2.12, -12.2], ["Nb", -10.75, -2.26, -7.86], ["Nb", -9.57, -4.18, -9.96], ["Nb", -13.14, -2.13, -5.58], ["Nb", -8.38, 2.07, -14.39], ["Nb", -7.19, -0.04, -16.62], ["Nb", -6.0, -6.27, -12.19], ["Nb", -15.55, -2.12, -7.81], ["Nb", -14.35, -4.21, -10.0], ["Nb", -5.91, -6.26, -5.55], ["Nb", -1.2, -2.1, -14.36], ["Nb", -11.98, -0.03, -16.61], ["Nb", -8.38, -2.11, -12.16], ["Nb", -5.94, -2.12, -7.74], ["Nb", -4.79, -4.19, -9.97], ["Nb", -8.36, -2.13, -5.55], ["Nb", -3.55, 2.05, -14.37], ["Nb", -4.79, -4.14, -3.3], ["Nb", -10.75, 2.05, -12.2], ["Nb", -8.35, 2.07, -7.74], ["Nb", -7.16, -0.02, -9.96], ["Nb", -10.71, 2.18, -5.49], ["Nb", -8.39, 2.09, -1.06], ["Nb", -7.2, -0.03, -3.32], ["Nb", -3.6, -2.11, -12.16], ["Nb", -1.21, -2.06, -7.8], ["Nb", -11.98, -0.03, -10.06], ["Nb", -3.56, -2.08, -5.53], ["Nb", 1.21, 2.07, -14.39], ["Nb", -11.99, 0.02, -3.33], ["Nb", -5.97, 2.05, -12.13], ["Nb", -3.58, 2.07, -7.74], ["Nb", -2.39, -0.03, -9.96], ["Nb", -6.0, 2.05, -5.52], ["Nb", -10.79, -10.44, -7.78], ["Nb", -2.42, 0.04, -3.33], ["Nb", -8.4, 6.23, -12.14], ["Nb", -13.17, -6.28, -14.38], ["Nb", -4.78, 4.15, -9.94], ["Nb", -15.54, -6.28, -12.17], ["Nb", -13.15, -6.3, -7.75], ["Nb", -11.98, -8.36, -9.96], ["Nb", -1.24, 2.06, -12.17], ["Nb", 1.19, 2.1, -7.72], ["Nb", -9.55, 4.1, -9.94], ["Nb", -1.19, 2.09, -5.54], ["Nb", -17.95, -6.27, -7.79], ["Nb", -9.57, 4.17, -3.3], ["Nb", -5.99, -6.28, -18.86], ["Nb", -3.61, -6.25, -14.39], ["Nb", -14.36, -4.2, -16.59], ["Nb", -10.79, -6.29, -18.81], ["Nb", -8.38, -6.29, -14.39], ["Nb", -7.18, -8.37, -16.62]]}, "run_times": ["relaxations with the learned potential PET-MAD, and not DFT, 5 runs (55 to 195 atoms): 27 to 50 s each on 4 vCPUs (AMD EPYC, Intel Xeon).", "PBEsol relaxation, in VASP, 4 runs (189 to 195 atoms): 789 to 4,571 s each on 32 vCPUs (AMD EPYC, Intel Xeon).", "r²SCAN single point with optical matrix elements, in VASP, 6 runs (189 to 195 atoms): 2,104 to 4,622 s each on 32 vCPUs (AMD EPYC, Intel Xeon).", "PBEsol single point with optical matrix elements, in VASP, 6 runs (189 to 195 atoms): 1,218 to 2,297 s each on 32 vCPUs (AMD EPYC, Intel Xeon).", "LDA single point with optical matrix elements, in VASP, 6 runs (189 to 195 atoms): 1,077 to 1,741 s each on 32 vCPUs (AMD EPYC, Intel Xeon)."]}